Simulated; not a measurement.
{"formula": "La2Pd3AuGa4", "space_group": "P-4m2", "property": "Mössbauer parameters", "of": {"nucleus": "197Au"}, "method": {"name": "r²SCAN", "program": "dft", "known_error": "Those of linear gold(I) were 11 to 38% too small, and those of square-planar gold(III) up to 1.9 mm/s off, most of all where the measured one is near zero."}, "notes": ["Spin–orbit coupling is left out, which can move the gradients at and beside Au. In our tests it moved some heavy elements' by next to nothing, and Bi's in Bi₂Se₃ by over half.", "The line was fitted to shifts from −1.47 to +2.45 mm/s, so one outside that range may be further off."], "values": {"sites": {"Au": {"isomer_shift_mm_per_s": null, "quadrupole_splitting_mm_per_s": 0.55, "Vzz_1e21_V_per_m2": 5.16, "asymmetry": 0, "Vzz_axis": "along c"}}}, "structure": {"cell": {"a": 4.433, "c": 10.143}, "sites": [["La", "2g", 0, 0.5, 0.2529], ["Pd", "1a", 0, 0, 0], ["Pd", "2g", 0, 0.5, 0.6252], ["Au", "1b", 0.5, 0.5, 0], ["Ga", "1c", 0.5, 0.5, 0.5], ["Ga", "1d", 0, 0, 0.5], ["Ga", "2g", 0, 0.5, 0.87]], "relaxed_in": "r²SCAN", "starting_structure": "a calculated one from the Alexandria database"}, "ground_state": {"method": "r²SCAN", "program": "dft", "energy_above_hull_meV_per_atom": 10, "magnetic_order": "none"}, "notes_on_the_results": {"notes": ["The parameters are for atoms at rest. Velocities are for the γ ray of 77.3 keV. The splitting has the sign of eQVzz, for the ground level's tabulated quadrupole moment Q of +547 mb (Stone, IAEA, INDC(NDS)-0833, 2021).", "At Au the isomer shift comes out as +4.01 mm/s.", "At Au, a coarser mesh of k-points changes the quadrupole splitting by 0.04 mm/s.", "By Löwdin's projections in the DFT code, Au's d orbitals hold 9.56 electrons, and dxy + dx²−y² − (dxz + dyz)/2 − dz² is 0.00, with z along the axis of Vzz. These counts move charge from anions to cations, so they compare only between sites with like neighbours, and to about 0.03 electron. A positive imbalance makes Vzz more positive, but uneven p orbitals, which aren't counted, often outweigh it.", "The isomer shift is against a source in Pt, from the density at the nucleus by a straight line that is fitted to the measured shifts of 12 sites. It misses those by nearly a fifth of their range, so the shift isn't given as a value."]}, "run_times": {"this_property": ["r²SCAN single point with electric field gradients (10 atoms, 1,960 k-points): 77 s on 4 vCPUs (Intel Xeon).", "r²SCAN single point with electric field gradients on a coarser k-mesh as a check (10 atoms, 968 k-points): 1.7 min on 4 vCPUs (Intel Xeon).", "r²SCAN single point (10 atoms, 432 k-points): 44 s on 4 vCPUs (AMD EPYC).", "Together these used 15 vCPU-minutes."]}}